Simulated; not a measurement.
{"formula": "InAlP2", "space_group": "I-42d", "property": "relaxed structure and ground state", "method": {"name": "BEEF-vdW", "program": "VASP 6.6.1", "in_general": "The crystal is relaxed with density functional theory in VASP, a plane-wave PAW code, using BEEF-vdW, a nonlocal van der Waals functional that was trained on molecules, solids and surfaces, with spin. DFT starts from a learned potential's guess (PET-MAD or PET-OMat) where that lies near the starting structure, and from the starting structure too where the guess goes far. A few collinear magnetic orders are tried wherever a moment survives, and the relaxation keeps the starting symmetry unless such an order lowers it. All this is at 0 K, for perfectly ordered crystals, without zero-point energy, spin–orbit coupling or a Hubbard U. VASP gives the energies, forces and stresses, and our own optimiser moves the atoms and the cell, with the stress corrected for the finite cutoff.", "caveats": ["The real crystal is zinc blende with In and Al at random. This is an ordered model of it, of the chalcopyrite type."]}, "values": {"volume_Å3_per_atom": 23.48, "density_g_per_cm3": 3.6, "formation_energy_eV_per_atom": -0.447, "band_gap_eV": 1.76, "least_direct_gap_eV": 1.76, "magnetic_order": "none"}, "structure": {"cell": {"a": 5.739, "c": 11.41}, "sites": [["In", "4a", 0, 0, 0], ["Al", "4b", 0, 0, 0.5], ["P", "8d", 0.2795, 0.25, 0.125]], "relaxed_in": "BEEF-vdW", "starting_structure": "a calculated one from the Alexandria database", "before_relaxation": {"space_group": "I-42d", "cell": {"a": 5.725, "c": 11.394}, "sites": [["In", "4a", 0, 0, 0], ["Al", "4b", 0, 0, 0.5], ["P", "8d", 0.2781, 0.25, 0.125]]}}, "notes_on_the_results": {"notes": ["Relaxed InAlP₂: space group I-42d, 8 atoms in the primitive cell, 23.48 Å³ per atom, 3.60 g/cm³", "Neighbours: In has 4 P at 2.58 Å [InP₄ tetrahedron]. Al has 4 P at 2.39 Å [AlP₄ tetrahedron]. P has 2 Al at 2.39 Å and 2 In at 2.58 Å.", "Formation energy: −0.447 eV per atom, from tetragonal In (space group I4/mmm), fcc Al (space group Fm-3m) and black P (space group Cmce; measured enthalpies usually start from red P or else from white P, which lies higher).", "Magnetism: no moments survive from a start with parallel spins.", "Band gap (BEEF-vdW): 1.76 eV, direct, at Γ."]}, "run_times": {"this_calculation": ["The learned potential PET-MAD, first guess at the structure, which DFT may not use (8 atoms): 18 s on 4 vCPUs (Intel Xeon).", "VASP, BEEF-vdW single point, 2 runs (8 atoms): 30 s (32 k-points, spin-polarised, light settings) and 34 s (147 k-points) on 16 vCPUs (AMD EPYC).", "The learned potential PET-OMat, finite-difference Hessian to precondition DFT's relaxation (8 atoms): 7 s on 4 vCPUs (AMD EPYC).", "VASP, BEEF-vdW relaxation (8 atoms, 32 k-points, 3 steps): 57 s on 16 vCPUs (AMD EPYC).", "VASP, BEEF-vdW single point with band energies (8 atoms, 75 k-points, bands at 62 k-points): 73 s on 16 vCPUs (AMD EPYC).", "Together these used 53 vCPU-minutes."]}}